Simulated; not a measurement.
{"formula": "TlScIn2Cl6", "space_group": "R-3", "property": "refractive index and optical absorption", "method": {"name": "r²SCAN+rVV10 by independent particles, moved to HSE06's gap, without excitons, local fields, phonons or spin–orbit coupling", "program": "dft", "known_error": "In our tests on 54 crystals with direct gaps over 1.2 eV, it missed the refractive index measured below the gap by 3% on average, while Abbe numbers were about a quarter too high, and absorption near the edge was often only half the measured."}, "notes": ["If p, d or f levels of Tl form a band edge, spin–orbit coupling mixes them, which can brighten a weak or forbidden transition, though not one that parity forbids.", "The onsets share the error of HSE06's gap. In our tests on 150 semiconductors to which it gave 1 to 4 eV, HSE06 missed the measured gap by 0.3 eV on average, and was up to about 1 eV too narrow in ionic ones.", "In our tests on five halides of Tl or Pb, HSE06's gap with the coupling was 0.4 to 1.0 eV narrower than the measured one.", "Coordinates of k are in the reciprocal axes of the conventional cell.", "The remaining notes are on the crystal's structure and ground state.", "The gap of a halide in r²SCAN+rVV10 is typically 25 to 35% too narrow, by our tests.", "With spin–orbit coupling a gap in r²SCAN+rVV10 is usually too narrow, so it needn't be nearer the real one than the gap without."], "caution": "Some of these results are doubtful; see the notes after them.", "values": {"refractive_index_at_long_wavelengths": 2.05, "electronic_permittivity": 4.21, "refractive_index_at_589_nm": 2.15, "refractive_index_at_589_nm_by_polarisation": {"across c": 2.12, "along c": 2.2}, "birefringence_at_long_wavelengths": 0.051, "birefringence_at_589_nm": 0.077, "abbe_number": 15, "onset_of_direct_absorption_at_1_per_μm_eV": 3.64, "onset_above_band_gap_eV": 0.06, "onset_of_direct_absorption_at_10_per_μm_eV": 3.84, "direct_absorption_at_589_nm_per_μm": 0, "efficiency_of_an_ideal_solar_cell_0.5_μm_thick_by_direct_absorption_percent": 0.7}, "structure": {"cell": {"a": 8.076, "c": 15.529}, "sites": [["Tl", "3a", 0, 0, 0], ["Sc", "3b", 0, 0, 0.5], ["In", "6c", 0, 0, 0.2577], ["Cl", "18f", 0.0326, 0.2625, 0.5944]], "relaxed_in": "r²SCAN+rVV10", "starting_structure": "a calculated one from the Alexandria database"}, "ground_state": {"method": "r²SCAN+rVV10", "program": "dft", "energy_above_hull_meV_per_atom": 24, "magnetic_order": "none"}, "notes_on_the_results": {"notes": ["Every transition is moved up by 0.50 eV, which makes the least direct gap 3.63 eV, as in HSE06. The band gap in HSE06 is 3.58 eV, and without phonons nothing is absorbed between the two.", "The transition across r²SCAN+rVV10's least direct gap, at a point near k = (0, 0, 1.36), is weak: its Kane energy 2|p|²/m is 0.50 eV, as a mean over polarisations (0.00 across c and 1.5 along c). The first transition at that point whose mean Kane energy is 1 eV or more lies 0.83 eV higher.", "The polarisations' onsets lie close together: their spread, from where one reaches 1 per μm to where all do, is 0.04 eV.", "Up to 11 eV, the mean ε₂, smoothed by 0.1 eV, has peaks of 4.1 at 4.5 eV and 6.8 at 5.8 eV.", "Spin–orbit coupling, which is left out, narrows the least direct gap by 0.10 eV, and may move the onsets by as much.", "The remaining notes are on the crystal's structure and ground state.", "The crystal's relaxation began in space group R3 with 10 atoms in the primitive cell, and ended within 0.03 Å of the higher symmetry of space group R-3."]}, "run_times": {"this_property": ["HSE06 single point with band energies (10 atoms, 3×3×3 k-mesh, bands at 6 k-points): 59 s on 16 vCPUs (Intel Xeon).", "r²SCAN+rVV10 single point with independent-particle optics (10 atoms, 4×4×4 k-mesh, 103 bands, k·p interpolation between the k-points): 66 s on 4 vCPUs (Intel Xeon).", "r²SCAN+rVV10 single point with independent-particle optics (10 atoms, 4×4×4 k-mesh, 1 k-point for the optics, 28 empty bands): 44 s on 4 vCPUs (Intel Xeon).", "Together these used 23 vCPU-minutes."]}}